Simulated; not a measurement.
{"formula": "Rb(H2SeO3)(HSeO3)", "space_group": "P2_12_12_1", "property": "band gap under pressure", "method": {"name": "r²SCAN, from cells of slightly less and more volume with the shape and atoms relaxed, at 0 K", "program": "dft", "known_error": "In our tests of r²SCAN on nine mostly stiff crystals without moments, the gap's dE/d ln V was on average 1.0 eV from the measured one and its dE/dP 7 meV per GPa, though a soft crystal's error per GPa can be many times that."}, "notes": ["The remaining notes are on the crystal's structure and ground state.", "The gap in r²SCAN is typically 20 to 30% too narrow, by our tests."], "caution": "Some of these results are doubtful; see the notes after them.", "structure": {"cell": {"a": 5.941, "b": 6.268, "c": 17.84}, "sites": [["Rb", "4a", 0.016, 0.0224, 0.3341], ["H", "4a", 0.0269, 0.2485, 0.7174], ["H", "4a", 0.1502, 0.0416, 0.1375], ["H", "4a", 0.2275, 0.7041, 0.5158], ["Se", "4a", 0.0215, 0.9171, 0.9945], ["Se", "4a", 0.0378, 0.4476, 0.8557], ["O", "4a", 0.0276, 0.4461, 0.4129], ["O", "4a", 0.055, 0.72, 0.8311], ["O", "4a", 0.1742, 0.3234, 0.7879], ["O", "4a", 0.2053, 0.5654, 0.5444], ["O", "4a", 0.2389, 0.9025, 0.6773], ["O", "4a", 0.2437, 0.0721, 0.9769]], "relaxed_in": "r²SCAN", "starting_structure": "a measured one from the Crystallography Open Database"}, "values": {"gap_slope_with_pressure_meV_per_GPa": -49.1, "gap_slope_with_log_volume_eV": 0.91, "least_direct_gap_slope_with_log_volume_eV": 0.83, "hydrostatic_bulk_modulus_GPa": 18.5}, "ground_state": {"method": "r²SCAN", "program": "dft", "energy_above_hull_meV_per_atom": 0, "band_gap_eV": 4.62, "magnetic_order": "none"}, "notes_on_the_results": {"notes": ["With 2% less and more volume (steps of 0.02 in ln V), and the shape and atoms relaxed, the pressure changes by +0.39 and −0.35 GPa, which is a bulk modulus of 18.5 GPa. Each 1% of volume changes a by 0.25%, b by 0.50% and c by 0.25%.", "The r²SCAN gap changes by −18 meV when squeezed and by +19 meV when stretched, so dE/d ln V is 0.91 eV and dE/dP is −49.1 meV per GPa.", "The least direct gap changes by −16 meV when squeezed and by +17 meV when stretched, so its dE/d ln V is 0.83 eV and its dE/dP is −44.9 meV per GPa.", "A slope of under 1 eV in the volume is within the method's error, so even its sign is unsure.", "The remaining notes are on the crystal's structure and ground state.", "Learned potentials relaxed some other structures of this formula and put them higher, and DFT didn't calculate them, so one may still be lower."]}, "run_times": {"this_property": ["r²SCAN relaxation in a fixed cell, 8 runs (48 atoms, 72 k-points): from 49 s (4 steps) to 3.7 min (9 steps) on 16 vCPUs, summing to 14 min.", "r²SCAN single point with band energies, 3 runs (48 atoms, 18 k-points, bands at 27 k-points): 19 s each on 16 vCPUs (AMD EPYC), summing to 57 s.", "Together these used 4.1 vCPU-hours."]}}